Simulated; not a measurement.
{"formula": "Mn2B", "space_group": "I4/mcm", "property": "relaxed structure and ground state", "method": {"name": "optB86b-vdW", "program": "VASP 6.6.1", "in_general": "The crystal is relaxed with density functional theory in VASP, a plane-wave PAW code, using optB86b-vdW, a nonlocal van der Waals functional, with spin. DFT starts from a learned potential's guess (PET-MAD or PET-OMat) where that lies near the starting structure, and from the starting structure too where the guess goes far. A few collinear magnetic orders are tried wherever a moment survives, and the relaxation keeps the starting symmetry unless such an order lowers it. All this is at 0 K, for perfectly ordered crystals, without zero-point energy, spin–orbit coupling or a Hubbard U. VASP gives the energies, forces and stresses, and our own optimiser moves the atoms and the cell, with the stress corrected for the finite cutoff.", "caveats": ["This functional's exchange is a GGA's, which makes a magnetic insulator's gap far too narrow, or closes it. In our test rev-vdW-DF2 gave NiCl₂ 1.0 eV, where HSE06 gave 4.2."]}, "notes": ["This functional's exchange is a GGA's, which makes a magnetic insulator's gap far too narrow, or closes it. In our test rev-vdW-DF2 gave NiCl₂ 1.0 eV, where HSE06 gave 4.2."], "structure": {"cell": {"a": 5.041, "c": 4.113}, "sites": [["Mn", "8h", 0.1592, 0.6592, 0], ["B", "4a", 0, 0, 0.25]], "relaxed_in": "optB86b-vdW", "starting_structure": "a measured one from the Crystallography Open Database", "before_relaxation": {"space_group": "I4/mcm", "cell": {"a": 5.148, "c": 4.208}, "sites": [["Mn", "8h", 0.163, 0.663, 0], ["B", "4a", 0, 0, 0.25]]}}, "values": {"volume_Å3_per_atom": 8.71, "density_g_per_cm3": 7.67, "formation_energy_eV_per_atom": -0.443, "band_gap_eV": 0.0, "magnetic_order": "antiferromagnetic", "net_spin_moment_μB_per_formula_unit": 0.0, "largest_atomic_spin_moment_μB": 0.95}, "measured": ["Measured at an unlisted temperature: a = 5.148 Å and c = 4.208 Å (Acta Chemica Scandinavica, 1950; COD 1511237). The relaxed volume is 6.3% smaller. In the measured cell, the relaxed fractional coordinates put every atom within 0.03 Å of its measured place."], "notes_on_the_results": {"notes": ["Relaxed Mn₂B: space group I4/mcm, 6 atoms in the primitive cell, 8.71 Å³ per atom, 7.67 g/cm³", "Neighbours: Mn has 4 B at 2.16 Å and 11 Mn at 2.27 to 2.68 Å. B has 2 B at 2.06 Å and 8 Mn at 2.16 Å.", "Formation energy: −0.443 eV per atom, from antiferromagnetic γ-Mn (space group I4/mmm, not its usual form) and α-rhombohedral B (space group R-3m).", "Magnetism: antiferromagnetic, with no net moment. Spins are opposed in all of the Mn–Mn pairs at 2.27 Å and in all at 2.43 Å. The spins form alternating (110) layers, 1.3 to 2.3 Å apart. The moments within atomic spheres, whose radii are about 0.4 of each atom's shortest bond and so grow with it, are Mn ±0.95 and 0.00 μB. DFT often gives a metal weak moments that the real one lacks, so these may not be real.", "This is the lowest state found from 17 collinear starts. On the structure relaxed from parallel spins, rougher runs with fewer k-points give the states these energies in meV per magnetic atom, by the share of Mn–Mn pairs that are opposed: this order (all at 2.26 Å and all at 2.42 Å), −8.2; all at 2.26 Å, all at 2.42 Å and half at 2.59 Å, −7.2; all at 2.26 Å and none at 2.42 Å (0.5 μB on only half of the Mn), −1.5; no moments, 0. With each relaxed and with the full k-points, this state lies 10.7 meV per magnetic atom below the state without moments. The atoms that count as magnetic here are half of the Mn.", "Band gap (optB86b-vdW): none, so it is a metal. The density of states at the Fermi level, averaged over about 0.1 eV, is 0.60 per eV per atom."]}, "run_times": {"this_calculation": ["VASP, optB86b-vdW single point, 21 runs: from 35 s (6 atoms, 8×8×8 k-mesh, light settings) to 6.4 min (6 atoms, 360 k-points, spin-polarised, light settings) on 16 vCPUs, summing to 54 min.", "The learned potential PET-OMat, finite-difference Hessian to precondition DFT's relaxation, 6 runs (6 atoms): 6 to 9 s each on 4 vCPUs (AMD EPYC), summing to 44 s.", "VASP, optB86b-vdW relaxation, 6 runs (6 atoms): from 97 s (7×7×7 k-mesh, 4 steps) to 6.7 min (7×7×7 k-mesh, spin-polarised, 5 steps) on 16 vCPUs (AMD EPYC), summing to 22 min.", "VASP, optB86b-vdW single point with band energies (6 atoms, 864 k-points, bands at 367 k-points, spin-polarised): 4.3 min on 16 vCPUs (AMD EPYC).", "Together these used 21 vCPU-hours."]}}